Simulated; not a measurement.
{"material": "amorphous As₃₈Te₆₂", "family": "selector and phase-change alloys", "design": {"base": "Te", "second": "As", "second_percent": 38, "third": null, "third_percent": 0, "fourth": null, "fourth_percent": 0}, "nominal_atomic_percent": {"As": 38.0, "Te": 62.0}, "method": "One cell of this glass, which learned potentials quenched from the melt and DFT then relaxed. One cell's values scatter about the glass's. The melts were cooled under a load, which was chosen to bring six trial glasses near their measured densities. So fast a quench leaves more disorder than a real glass has, and the composition may really crystallise or unmix. VASP then calculated the cells in r²SCAN+rVV10 at one k-point, without spin. A cell counts as relaxed if no force is over 0.15 eV/Å. A learned potential proposes how the ions follow a strain or a field, and directions in which it slides are pinned. That can leave one cell's modulus a fifth too high. The moduli are Voigt's averages, an upper bound. Neighbours are counted within 0.4 Å of the sum of their covalent radii but not across four-membered rings, and their means are over the atoms. The mean bond length averages each kind of bond's median. The formation energy is from the elements' crystals and molecules, whose runs had their own cutoff and k-meshes, with no correction. The electrons' responses are plain r²SCAN's. The spectrum is of independent electrons on a finer mesh, with the empty bands raised by HSE06's shift. Tauc's line is fitted where α is 100,000 to 400,000 per cm. The index is at 1550 nm, from that spectrum alone. The index leaves out the defects' absorption, below the Tauc gap or under 0.25 eV in r²SCAN. A nearly gapless cell's index can be a fifth from the others'.", "check_against_measurements": {"summary": "Against measurements on chalcogenide films and glasses, this method's mean error, and its root-mean-square error in a change, were: density 3% low and 4% (32 cases, and 1 with no value); Young's modulus 14% low and 20% (32 cases); index 7% high and 11% (18 cases); dielectric constant κ 4% high and 24% (8 cases, and 2 with no value); Tauc gap 22% low and 29% (27 cases). Over amorphous materials of all sorts, they were 1% high and 2% for 50 bond lengths, and 1% high and 13% for 53 coordination numbers. Between like materials the Tauc gap did no better than predicting no change. There were too few cases to judge dielectric constant κ. No formation energy or thermal conductivity was compared.", "properties": {"density": {"bar": "met", "least_change_taken_as_resolved": "10%"}, "Young's modulus": {"bar": "missed, with an error in a change of 20%, against a bar of 13% and 44% for predicting no change", "least_change_taken_as_resolved": "22%"}, "refractive index": {"bar": "missed, with an error in a change of 11%, against a bar of 3.5% and 22% for predicting no change", "least_change_taken_as_resolved": "13%"}, "mean bond length": {"bar": "missed, with an error in a change of 2.7% among films, against a bar of 2% and 22% for predicting no change", "least_change_taken_as_resolved": "4%"}, "mean coordination number": {"bar": "missed, with an error in a change of 13% (15% among films), against a bar of 10% and 69% for predicting no change", "least_change_taken_as_resolved": "17%"}}, "failed": {"Tauc gap, between like materials": "an error in a change of 29%, against a bar of 9% and 24% for predicting no change"}}, "atoms_in_the_cell": {"As": 38, "Te": 62}, "density_g_per_cm3": 5.41, "mean_coordination": 2.54, "mean_bond_length_angstrom": 2.689, "formation_energy_ev_per_atom": 0.125, "failures": ["It gave no elastic constants. They came out unstable, which this method's noise can cause."], "structure_from_the_learned_potential": {"cubic_cell_side_angstrom": 14.708, "positions_angstrom": {"As": [[1.604, 10.448, 2.754], [5.742, 4.213, 2.341], [6.473, 11.468, 1.585], [0.221, 4.695, 12.266], [8.509, 2.68, 10.251], [3.038, 4.235, 3.67], [6.455, 3.368, 4.6], [13.051, 9.013, 10.204], [1.535, 11.101, 8.628], [14.146, 10.155, 1.639], [2.455, 5.507, 11.541], [10.72, 11.514, 9.203], [14.458, 2.739, 10.783], [7.766, 3.82, 0.992], [11.549, 2.366, 5.583], [13.998, 1.03, 1.79], [3.003, 6.604, 3.026], [4.172, 9.53, 12.387], [14.224, 4.519, 2.049], [9.646, 3.599, 6.748], [14.66, 2.883, 0.284], [3.979, 12.584, 6.05], [5.839, 0.242, 2.55], [6.908, 4.74, 12.501], [7.454, 7.511, 7.186], [10.47, 14.059, 1.295], [0.62, 3.903, 4.171], [1.775, 12.939, 2.725], [10.768, 11.473, 3.437], [1.608, 7.653, 10.607], [9.387, 8.983, 10.658], [13.179, 5.728, 10.844], [14.308, 7.676, 1.669], [5.137, 3.076, 12.074], [13.028, 1.532, 7.4], [10.988, 9.056, 8.825], [6.69, 1.329, 11.181], [7.852, 1.208, 13.36]], "Te": [[11.422, 5.32, 0.325], [6.687, 9.036, 12.862], [0.55, 9.449, 13.505], [3.017, 4.461, 9.222], [7.155, 12.209, 11.426], [7.543, 0.573, 7.081], [1.34, 6.786, 8.139], [6.851, 3.513, 8.396], [11.458, 1.325, 14.501], [6.646, 5.83, 10.088], [11.826, 3.492, 2.557], [14.532, 0.435, 12.044], [4.336, 4.711, 5.943], [14.327, 9.239, 7.796], [9.291, 7.957, 5.321], [8.111, 13.335, 13.735], [9.671, 11.188, 5.819], [12.846, 5.552, 6.188], [11.461, 0.078, 12.002], [12.25, 12.229, 7.191], [10.824, 5.527, 8.086], [5.51, 6.599, 13.7], [14.492, 13.191, 8.761], [1.102, 1.349, 3.717], [4.86, 1.188, 4.779], [4.245, 12.134, 12.191], [8.602, 6.295, 1.384], [7.375, 13.039, 3.496], [9.006, 5.15, 4.681], [2.683, 0.8, 11.724], [11.964, 3.369, 11.251], [12.817, 9.96, 4.046], [11.875, 12.036, 0.301], [5.442, 1.681, 14.281], [3.888, 8.734, 9.91], [8.646, 2.097, 2.795], [9.941, 0.246, 5.318], [3.097, 9.569, 0.813], [1.289, 11.691, 12.109], [6.07, 10.95, 6.034], [11.757, 7.521, 2.227], [9.536, 0.581, 9.087], [1.982, 10.875, 6.027], [9.398, 6.439, 11.313], [2.419, 5.987, 0.544], [12.447, 11.407, 11.186], [0.375, 13.627, 0.582], [8.534, 9.734, 1.893], [0.591, 7.285, 4.086], [2.539, 3.18, 0.538], [12.077, 13.921, 3.478], [11.961, 7.318, 12.604], [5.073, 8.311, 6.362], [7.486, 9.515, 8.945], [3.159, 0.892, 9.042], [0.137, 14.625, 6.202], [4.099, 12.892, 8.688], [14.39, 3.785, 7.694], [3.857, 13.604, 1.278], [9.811, 10.31, 14.226], [6.184, 6.724, 2.895], [4.897, 9.999, 3.038]]}}, "structure_relaxed_by_dft": {"cubic_cell_side_angstrom": 14.891, "positions_angstrom": {"As": [[1.726, 10.653, 2.648], [5.796, 4.574, 2.393], [6.841, 11.157, 1.628], [0.197, 4.814, 12.568], [8.397, 2.77, 10.537], [2.962, 4.145, 3.618], [6.486, 3.218, 4.425], [13.227, 9.149, 10.27], [1.759, 11.428, 8.681], [14.349, 10.426, 1.724], [2.426, 5.525, 11.747], [10.894, 11.698, 9.353], [14.416, 2.862, 11.119], [7.742, 3.968, 0.948], [11.733, 2.42, 5.698], [14.184, 0.887, 1.736], [2.993, 6.545, 2.989], [4.36, 9.762, 12.523], [14.328, 4.539, 2.051], [9.939, 3.587, 7.09], [14.674, 2.841, 0.311], [4.031, 12.506, 5.895], [6.142, 14.797, 2.272], [6.833, 4.929, 12.878], [7.582, 7.608, 7.599], [10.392, 14.421, 1.3], [0.533, 3.825, 4.136], [2.07, 13.131, 2.53], [10.916, 11.706, 3.501], [1.629, 7.704, 10.79], [9.491, 9.12, 10.915], [13.349, 5.942, 11.176], [14.579, 7.956, 1.491], [5.055, 3.228, 12.455], [13.096, 1.292, 7.522], [11.07, 9.232, 9.03], [6.568, 1.44, 11.508], [7.767, 1.313, 13.668]], "Te": [[11.637, 5.545, 0.197], [6.805, 9.13, 13.247], [0.706, 9.988, 13.384], [3.048, 4.505, 9.405], [7.52, 12.502, 11.563], [7.443, 0.792, 7.356], [0.986, 6.943, 8.328], [6.836, 3.529, 8.573], [11.387, 1.589, 14.826], [6.782, 5.945, 10.385], [11.883, 3.61, 2.571], [14.334, 0.428, 12.17], [4.256, 4.328, 5.894], [14.402, 9.319, 7.829], [9.504, 7.873, 5.693], [8.122, 13.612, 14.001], [9.894, 11.245, 5.875], [13.362, 5.102, 6.122], [11.32, 0.34, 12.322], [12.454, 12.245, 7.279], [11.46, 5.444, 8.147], [5.431, 6.836, 14.093], [14.722, 13.321, 8.826], [0.982, 1.271, 3.701], [4.938, 1.069, 4.283], [4.697, 12.333, 12.082], [8.848, 6.357, 1.412], [7.533, 12.907, 3.544], [9.159, 5.124, 4.969], [2.438, 0.727, 11.775], [11.987, 3.665, 11.53], [13.046, 10.23, 4.045], [11.992, 12.498, 0.384], [5.351, 1.805, 14.672], [3.928, 8.78, 10.091], [8.673, 2.237, 2.722], [9.892, 0.382, 5.442], [2.843, 9.662, 0.465], [1.591, 12.322, 12.186], [6.168, 10.89, 6.006], [12.057, 7.636, 2.152], [9.458, 0.701, 9.289], [1.956, 10.849, 6.13], [9.472, 6.516, 11.282], [2.413, 5.878, 0.496], [12.757, 11.523, 11.233], [0.75, 13.97, 0.403], [9.093, 9.722, 2.015], [0.649, 7.374, 3.877], [2.379, 3.11, 0.421], [11.908, 14.368, 3.551], [12.132, 7.526, 12.9], [5.251, 8.306, 6.572], [7.658, 9.771, 9.125], [2.672, 1.651, 9.232], [0.037, 14.667, 6.265], [3.88, 13.154, 8.424], [14.729, 3.342, 7.836], [4.325, 13.146, 1.174], [10.131, 10.596, 14.496], [6.821, 6.841, 3.416], [5.169, 9.368, 2.592]]}}, "run_times": ["melt and quench on a learned NEP in LAMMPS, and an anneal on PET-MAD-S 1.6, 6 runs (100 atoms): 661 to 694 s each on 4 vCPUs (Intel Xeon).", "r²SCAN+rVV10 relaxation in VASP, 6 runs (100 atoms): 1,361 to 3,893 s each on 16 vCPUs (AMD EPYC, Intel Xeon).", "r²SCAN response to a field in VASP, with no result, 3 runs: 74 to 11,698 s each on 16 vCPUs (AMD EPYC, Intel Xeon).", "r²SCAN+rVV10 elastic constants in VASP, 5 runs (100 atoms): 885 to 1,759 s each on 16 vCPUs (AMD EPYC, Intel Xeon).", "HSE06 levels in VASP, 4 runs (100 atoms): 166 to 218 s each on 16 vCPUs (AMD EPYC, Intel Xeon).", "r²SCAN optical spectrum in VASP, 4 runs (100 atoms): 454 to 770 s each on 16 vCPUs (AMD EPYC, Intel Xeon).", "r²SCAN response to a field in VASP (100 atoms): 4,626 s on 16 vCPUs (AMD EPYC).", "r²SCAN+rVV10 force constants in VASP (100 atoms): 753 s on 16 vCPUs (Intel Xeon).", "r²SCAN+rVV10 elastic constants in VASP, with no result: 1,554 s on 16 vCPUs (Intel Xeon)."]}